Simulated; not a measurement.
{"formula": "K3(CO3)2", "space_group": "Pnnm", "property": "electric field gradients and quadrupole couplings", "method": {"name": "r²SCAN", "program": "dft", "known_error": "In our tests on 74 crystals, none a known magnet or with a U, 83 quadrupole couplings lay typically 10% from the measured ones, but small ones can be far off, and in four salts with nearly degenerate d orbitals Fe's Mössbauer splittings were mostly 1.6 to 3 times too large."}, "notes": ["The gradients are for atoms at rest. Vzz is the tensor's principal value of largest size. A coupling is the size of eQVzz/h, for the isotope's tabulated quadrupole moment Q (Stone, IAEA, INDC(NDS)-0833, 2021). A site's number counts its element's sites in the structure's order.", "The gradients are those of the magnetic state, whose order, uneven filling of the orbitals or slight distortion can give a site a gradient or an asymmetry that the structure's symmetry forbids. Where it makes a site's atoms differ, the largest is given. An NQR line leaves out the hyperfine field of that order, which would split it.", "The remaining notes are on the crystal's structure and ground state.", "r²SCAN can give a metal moments that are too large, or that the real one lacks, and can choose the wrong order."], "caution": "Some of these results are doubtful; see the notes after them.", "values": {"sites": {"K1": {"Vzz_1e21_V_per_m2": 4.05, "asymmetry": 0.7, "Vzz_axis": "along c", "isotope": "39K", "quadrupole_coupling_size_MHz": 5.9, "highest_NQR_line_MHz": 3.18}, "K2": {"Vzz_1e21_V_per_m2": -0.81, "asymmetry": 0.92, "Vzz_axis": "along b", "isotope": "39K", "quadrupole_coupling_size_MHz": 1.18, "highest_NQR_line_MHz": 0.668}, "C": {"Vzz_1e21_V_per_m2": 3.1, "asymmetry": 0.0}, "O1": {"Vzz_1e21_V_per_m2": 9.58, "asymmetry": 0.31, "isotope": "17O", "quadrupole_coupling_size_MHz": 5.93, "highest_NQR_line_MHz": 1.75}, "O2": {"Vzz_1e21_V_per_m2": 9.5, "asymmetry": 0.3, "isotope": "17O", "quadrupole_coupling_size_MHz": 5.88, "highest_NQR_line_MHz": 1.73}}}, "structure": {"cell": {"a": 5.26, "b": 7.079, "c": 10.012}, "sites": [["K", "2a", 0, 0, 0], ["K", "4f", 0, 0.5, 0.187], ["C", "4g", 0.4787, 0.2632, 0], ["O", "4g", 0.2864, 0.6914, 0], ["O", "8h", 0.1392, 0.7379, 0.3894]], "relaxed_in": "r²SCAN", "starting_structure": "a calculated one from the Alexandria database"}, "ground_state": {"method": "r²SCAN", "program": "dft", "energy_above_hull_meV_per_atom": 47, "magnetic_order": "ferromagnetic", "kind_of_order_is_decided_in_this_method": false}, "notes_on_the_results": {"notes": ["At C, O1 and O2, a coarser mesh of k-points may change the gradient by up to a quarter, or by 0.04 × 10²¹ V/m² where it is small.", "Where the asymmetry is near 1, Vzz's sign and axis say little.", "The remaining notes are on the crystal's structure and ground state.", "The magnetic order is undecided, since a rougher run with opposed spins, which are slight within the atomic spheres, ended near or below parallel spins and wasn't followed up.", "The ground state's Fermi level lies about 0.1 eV above a gap of about 0.6 eV, with 2 electrons between them for every 22 atoms, and less than 0.1 eV below a gap of about 4.6 eV, with 2 holes between them for every 22 atoms. The crystal's carriers and moments are those of holes in its anions' p bands. A functional without exact exchange spreads such holes too far, and so can a hybrid on the same symmetric structure. A real crystal would probably trap them, on single anions or in bonds between two, and not be a magnetic metal."]}, "run_times": {"this_property": ["r²SCAN single point with electric field gradients, 2 runs (22 atoms, spin-polarised): 90 s (240 k-points) and 3.0 min (504 k-points) on 16 vCPUs (Intel Xeon)."]}}